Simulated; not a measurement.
{"formula": "Li2PtH2", "space_group": "Immm", "property": "pair of antisites", "of": {"defect": "Li and Pt on each other's sites", "charge": 0}, "method": {"name": "r²SCAN supercell, relaxed in a fixed cell", "program": "dft", "known_error": "It wasn't checked against measurement; in our tests larger cells changed it by up to 0.52 eV, and may change it by more where the two atoms aren't neighbours or leave their sites."}, "notes": ["Two nearby atoms of unlike elements, from among Li and Pt, were exchanged in a supercell of 75 atoms that repeats every 9.7 Å, and all atoms were relaxed in the fixed cell.", "The values leave out spin–orbit coupling."], "values": {"energy_to_exchange_two_nearby_atoms_eV": 2.1}, "structure": {"cell": {"a": 3.02, "b": 3.241, "c": 10.052}, "sites": [["Li", "4i", 0, 0, 0.3619], ["Pt", "2a", 0, 0, 0], ["H", "4i", 0, 0, 0.1641]], "relaxed_in": "r²SCAN", "starting_structure": "a calculated one from the Materials Project"}, "ground_state": {"method": "r²SCAN", "program": "dft", "energy_above_hull_meV_per_atom": 0, "magnetic_order": "none"}, "notes_on_the_results": {"notes": ["The pair is Li–Pt (2.61 Å), whose exchange takes 2.10 eV.", "The mean distance to the atoms that were nearest to each site goes from 1.99 to 2.09 Å with Pt on Li's site (1 H) and from 1.65 to 1.81 Å with Li on Pt's site (2 H). The distances that shorten by 0.4 Å or more, to under 3.6 Å, are 1 H–Pt from 2.23 to 1.62 Å, 1 Li–Pt from 3.24 to 2.82 Å and 1 H–Li from 3.80 to 3.39 Å.", "A learned potential (PET-OMat) gave DFT its first guess, and found no other low minimum by pushing the atoms around this pair, leaving aside any in which it goes back."]}, "run_times": {"this_property": ["The learned potential PET-OMat, relaxations of a supercell with an antisite pair (75 atoms, 1 defect position): 1.7 min on 16 vCPUs (AMD EPYC).", "r²SCAN relaxation in a fixed cell, 2 runs (75 atoms, 3×3×3 k-mesh): 43 s (4 steps) and 57 s (5 steps) on 16 vCPUs (Intel Xeon).", "r²SCAN single point, 4 runs: from 15 s (5 atoms, 3,000 k-points) to 3.2 min (75 atoms, 200 k-points) on 16 vCPUs (Intel Xeon), summing to 5.9 min.", "r²SCAN single point (5 atoms, 405 k-points): 5 s on 4 vCPUs (AMD EPYC).", "Together these used 2.5 vCPU-hours.", "Its runs, timed or not, include those on the perfect crystal."]}}